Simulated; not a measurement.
{"material": "amorphous SiO₂/largely crystalline HfO₂ with an oxide layer of Tb, at 10.9×10¹⁴ cations/cm²", "family": "thinner and thicker dipole layers between amorphous silica and largely crystalline hafnia", "design": {"dopant": "Tb", "codopant": null, "share": 50, "cations": 12}, "added_cations_1e14_per_cm2": {"Tb": 10.88}, "method": "Learned potentials made this structure. NEP89 quenched the two films, and PET-MAD relaxed them, and then, with every mass set to 25 u, melted the middle of the stack at 5000 K, held it at 3200 K for 4.5 ps, cooled it to 1400 K in 9 ps and then to 100 K, and relaxed it. r²SCAN in our DFT code at 500 eV (PAW, Γ point, dipole correction) then relaxed it for up to 12 steps, towards 0.12 eV/Å. Atoms tagged 0 stayed where the potentials put them, and those tagged 2 moved as one body. The undoped stacks' and crystalline oxides' values were calculated beforehand in our DFT code, with the same PAW files. A threshold shift is the vacuum step of a blank, which is the same stack with a layer of HfO₂, less this stack's. The learned potential is poor for open 4f shells, so it melted Y in place of Tb, and only the DFT relaxation tells the two apart. There Tb is trivalent, with its 4f electrons held in the core, so their levels are left out of the gap. The blank's layer has as many cations as this one. What HSE06 adds to the blank is taken from a blank with eight. No cell was tested for whether bonds still join the silica to the hafnia.", "check_against_measurements": "At this dose the method failed its check. With La, Al and Y, mean shifts from the blank were 0.37 V off, where predicting no shift gives 0.29, though the three came out in the measured order. From the stack with no layer, which wasn't the check's zero, they were 0.20 V off. The measured values were interpolated or scaled from other doses, and the other elements and quantities are unchecked at this one. No measured shift was compared for Tb.", "limits": "There is no silicon channel, gate metal or fixed charge, and the layer was put at the interface by hand. The potentials have no explicit long-range electrostatics. PET-MAD's energies favour large dipoles more than r²SCAN's do, so it probably exaggerates differences between layers. The slab's free faces can set its gap. The melt's height is fixed by an assumed volume for each oxide, which the added thickness mostly repeats.", "note": "This is one small glass. Its step scatters from glass to glass by 0.6 to 1.2 V, depending on the layer, so only the mean of many is a prediction. A state's shares are as our DFT code divides it among the atoms, and another division would give other shares.", "caution": "Some of these results are doubtful; see the notes after them.", "zero_of_the_shifts": "The blank only adds HfO₂ to HfO₂, which should shift nothing, yet its vacuum step lies 0.41 ± 0.05 V from that of the stack with no layer, for an unknown cause. So the zero of these shifts is unsure by about that much, and those from the blank were mostly more negative than the measured ones.", "threshold_shift_of_all_cells_V": {"mean": -0.633, "standard_error": 0.089, "cells": 128, "mean_from_the_stack_with_no_layer": -0.223}, "r2SCAN": {"vacuum_step_hafnia_less_silica_eV": -1.359, "slab_gap_eV": 4.274, "highest_filled_state_shares": {"O": 0.94, "Si": 0.0, "Hf": 0.05, "Tb": 0.01}, "lowest_empty_state_shares": {"O": 0.52, "Si": 0.01, "Hf": 0.27, "Tb": 0.19}, "threshold_shift_V": -0.111, "largest_force_left_eV_per_angstrom": 0.086, "dopants": {"Tb": {"effective_coordination_number": 5.12, "oxygen_bond_angstrom": 2.276, "share_of_its_oxygens_on_Si": 0.44, "share_of_its_oxygens_on_Hf": 0.54}}, "Si_O_Si_bridges": 40, "oxygens_on_one_Si": 16, "O_O_bonds": 0}, "structure_from_the_learned_potentials": {"cell_angstrom": [10.5, 10.5, 30.0], "elements": "O O O O O Si Si O Si Si Si O Si Si O O O Si O Si Si O O Si Si Si O O O O O Si O O O O O O O O Si O O O Si O O O O O O O O Si O O O Si Si O Si Si Si O Si O Si O O O O O Hf O O O Hf O Hf O O O O O O O Hf O O O Hf Hf O O O O Hf O O O O O O Hf Hf O Hf O Hf O O Hf O O Hf Hf O O Hf O Hf O Hf O Hf O Hf O O Hf O Hf O O Hf O O O O O O O Hf Hf O Tb O O Tb Tb O Tb O Tb O Tb O O Tb O O Tb Tb O Tb O O O Tb O O Tb O O", "tags": "101011000000111100101101001100010011001110100001010111001011010010110110211222221212112212212221212111111112222111222112211211122212121221211211111111111111111111111111111111", "positions_angstrom": [[10.118, 7.865, 11.065], [6.463, 9.793, 5.056], [7.93, 5.184, 12.316], [7.145, 3.904, 5.436], [5.352, 5.272, 11.889], [9.37, 0.789, 8.823], [5.062, 9.721, 5.894], [4.737, 3.018, 5.98], [2.286, 0.317, 5.973], [1.471, 7.931, 7.242], [6.609, 5.971, 8.329], [3.157, 4.156, 7.71], [9.372, 4.459, 11.936], [3.22, 6.756, 14.32], [1.161, 8.09, 8.826], [9.243, 2.951, 12.545], [5.326, 6.929, 7.954], [5.747, 4.28, 6.171], [1.804, 7.52, 13.91], [3.699, 2.698, 7.169], [0.483, 8.819, 10.088], [4.461, 2.57, 11.189], [3.79, 0.089, 5.337], [9.578, 1.733, 13.593], [8.681, 3.822, 6.004], [6.807, 9.943, 8.323], [10.081, 10.097, 9.681], [4.36, 8.549, 11.054], [4.597, 8.189, 5.784], [6.177, 4.528, 7.722], [0.676, 4.201, 8.348], [3.771, 1.942, 9.89], [8.748, 3.639, 7.624], [8.982, 10.395, 5.116], [0.007, 5.287, 12.743], [6.955, 5.795, 9.864], [1.889, 9.407, 6.685], [8.011, 6.479, 7.608], [9.766, 2.166, 9.534], [7.734, 0.674, 8.86], [2.157, 4.205, 9.024], [4.516, 2.015, 8.388], [0.652, 1.832, 14.026], [9.978, 0.842, 7.332], [9.97, 1.032, 5.717], [5.452, 10.163, 7.433], [8.366, 7.775, 5.293], [2.346, 2.725, 9.699], [2.732, 6.909, 6.99], [1.786, 9.027, 11.083], [0.962, 0.732, 5.109], [4.551, 7.636, 14.351], [3.47, 0.348, 10.131], [3.241, 9.754, 11.302], [9.45, 2.54, 5.357], [2.49, 1.681, 6.847], [6.808, 7.497, 11.735], [7.912, 9.303, 5.634], [5.954, 8.784, 11.101], [6.517, 8.994, 9.594], [9.066, 6.73, 6.348], [6.716, 5.868, 11.443], [4.341, 6.862, 6.644], [4.889, 5.607, 5.74], [2.042, 2.167, 14.831], [9.337, 5.275, 5.666], [9.766, 3.667, 8.922], [6.522, 9.922, 12.085], [0.046, 7.358, 6.678], [2.279, 5.368, 10.108], [9.477, 4.516, 10.309], [7.828, 9.237, 7.268], [9.59, 9.429, 23.404], [4.07, 5.883, 21.283], [6.276, 9.606, 17.888], [0.202, 0.679, 23.125], [6.921, 7.678, 24.496], [5.77, 2.428, 24.935], [4.33, 2.427, 23.415], [2.962, 9.42, 24.877], [9.397, 9.43, 21.238], [0.518, 5.929, 24.941], [1.481, 5.768, 20.694], [5.77, 5.932, 24.935], [4.238, 2.146, 17.291], [9.223, 4.473, 19.083], [6.922, 4.179, 24.501], [2.96, 5.923, 24.889], [1.585, 9.551, 21.12], [0.203, 4.177, 23.128], [9.587, 2.429, 23.407], [2.523, 7.839, 20.876], [2.925, 0.677, 22.93], [5.45, 4.177, 23.119], [2.961, 2.419, 24.894], [7.019, 3.047, 16.922], [9.588, 5.929, 23.404], [3.768, 4.342, 19.053], [0.518, 2.426, 24.944], [6.22, 10.25, 15.244], [4.134, 2.513, 21.229], [0.858, 8.332, 16.514], [5.62, 6.112, 17.474], [2.277, 7.432, 17.483], [3.184, 0.464, 17.412], [1.7, 0.329, 18.687], [10.49, 6.085, 19.342], [5.452, 7.675, 23.109], [4.333, 5.925, 23.414], [2.928, 7.665, 22.929], [8.209, 2.432, 24.873], [8.153, 7.89, 20.812], [8.599, 5.356, 15.662], [7.053, 2.238, 20.445], [1.67, 7.674, 24.514], [1.668, 4.174, 24.52], [8.178, 4.179, 22.916], [1.642, 2.454, 20.604], [4.488, 3.779, 12.9], [8.178, 0.683, 22.916], [6.919, 0.679, 24.498], [1.216, 7.861, 19.205], [5.4, 9.237, 19.628], [8.209, 9.429, 24.865], [2.694, 4.083, 20.862], [9.425, 2.437, 21.309], [8.365, 0.73, 20.735], [2.925, 4.166, 22.936], [0.519, 9.426, 24.942], [4.335, 9.425, 23.407], [9.588, 8.025, 14.203], [1.67, 0.675, 24.516], [4.095, 9.248, 21.282], [0.206, 7.679, 23.12], [5.062, 5.958, 19.461], [5.77, 9.429, 24.928], [8.21, 5.932, 24.868], [9.093, 7.568, 19.033], [8.18, 7.676, 22.913], [6.341, 7.393, 20.07], [6.547, 4.597, 19.679], [5.448, 0.679, 23.113], [8.216, 3.966, 20.772], [2.594, 0.698, 20.732], [4.22, 0.482, 19.358], [10.319, 9.578, 18.332], [1.955, 3.457, 15.766], [3.78, 7.628, 19.167], [8.65, 8.791, 12.499], [7.268, 3.75, 14.66], [2.177, 0.729, 15.663], [10.5, 6.294, 15.158], [8.563, 1.942, 14.83], [3.878, 4.202, 16.477], [5.168, 4.437, 14.804], [5.534, 8.378, 16.136], [8.754, 0.519, 18.823], [0.846, 5.87, 17.555], [7.635, 4.974, 17.584], [9.092, 5.98, 21.216], [3.589, 9.033, 16.931], [5.256, 2.551, 19.29], [1.604, 6.478, 11.8], [9.602, 10.264, 16.368], [5.238, 0.626, 13.503], [6.092, 2.588, 13.27], [6.92, 9.738, 20.763], [3.359, 2.314, 13.889], [7.711, 0.766, 16.692], [9.532, 0.189, 13.078], [3.379, 10.267, 12.784], [0.486, 9.71, 14.824], [3.093, 5.482, 13.27], [2.953, 6.259, 15.906]]}, "structure_after_r2SCAN": {"cell_angstrom": [10.5, 10.5, 30.0], "elements": "O O O O O Si Si O Si Si Si O Si Si O O O Si O Si Si O O Si Si Si O O O O O Si O O O O O O O O Si O O O Si O O O O O O O O Si O O O Si Si O Si Si Si O Si O Si O O O O O Hf O O O Hf O Hf O O O O O O O Hf O O O Hf Hf O O O O Hf O O O O O O Hf Hf O Hf O Hf O O Hf O O Hf Hf O O Hf O Hf O Hf O Hf O Hf O O Hf O Hf O O Hf O O O O O O O Hf Hf O Tb O O Tb Tb O Tb O Tb O Tb O O Tb O O Tb Tb O Tb O O O Tb O O Tb O O", "tags": "101011000000111100101101001100010011001110100001010111001011010010110110211222221212112212212221212111111112222111222112211211122212121221211211111111111111111111111111111111", "positions_angstrom": [[10.04, 7.876, 10.976], [6.463, 9.793, 5.056], [7.93, 5.271, 12.279], [7.145, 3.904, 5.436], [5.334, 5.305, 11.667], [9.343, 0.834, 8.812], [5.062, 9.721, 5.894], [4.737, 3.018, 5.98], [2.286, 0.317, 5.973], [1.471, 7.931, 7.242], [6.609, 5.971, 8.329], [3.157, 4.156, 7.71], [9.38, 4.565, 11.856], [3.352, 6.906, 14.086], [1.164, 8.103, 8.827], [9.244, 3.042, 12.389], [5.326, 6.929, 7.954], [5.747, 4.28, 6.171], [1.937, 7.678, 13.698], [3.699, 2.698, 7.169], [0.423, 8.848, 10.044], [4.473, 2.467, 11.183], [3.79, 0.089, 5.337], [9.617, 1.817, 13.408], [8.681, 3.822, 6.004], [6.807, 9.943, 8.323], [10.04, 10.13, 9.656], [4.281, 8.598, 11.06], [4.597, 8.189, 5.784], [6.177, 4.528, 7.722], [0.676, 4.201, 8.348], [3.75, 1.917, 9.868], [8.748, 3.639, 7.624], [8.982, 10.395, 5.116], [0.041, 5.361, 12.65], [7.052, 5.863, 9.836], [1.889, 9.407, 6.685], [8.011, 6.479, 7.608], [9.746, 2.204, 9.537], [7.712, 0.692, 8.851], [2.16, 4.204, 9.008], [4.516, 2.015, 8.388], [0.712, 1.921, 13.761], [9.978, 0.842, 7.332], [9.97, 1.032, 5.717], [5.452, 10.163, 7.433], [8.366, 7.775, 5.293], [2.345, 2.74, 9.712], [2.732, 6.909, 6.99], [1.697, 9.067, 11.075], [0.962, 0.732, 5.109], [4.69, 7.766, 14.049], [3.388, 0.336, 10.073], [3.152, 9.799, 11.29], [9.45, 2.54, 5.357], [2.49, 1.681, 6.847], [6.744, 7.552, 11.728], [7.912, 9.303, 5.634], [5.883, 8.82, 11.068], [6.473, 8.979, 9.566], [9.066, 6.73, 6.348], [6.722, 5.941, 11.388], [4.341, 6.862, 6.644], [4.889, 5.607, 5.74], [2.004, 2.329, 14.677], [9.337, 5.275, 5.666], [9.758, 3.698, 8.911], [6.454, 10.008, 11.971], [0.046, 7.358, 6.678], [2.346, 5.386, 10.05], [9.476, 4.621, 10.239], [7.828, 9.237, 7.268], [9.816, 9.649, 23.082], [4.3, 6.095, 20.961], [6.473, 9.764, 17.595], [0.429, 0.9, 22.802], [7.148, 7.899, 24.173], [5.996, 2.649, 24.612], [4.557, 2.648, 23.093], [3.188, 9.641, 24.555], [9.625, 9.646, 20.909], [0.744, 6.15, 24.618], [1.718, 5.945, 20.372], [5.997, 6.153, 24.612], [4.362, 2.276, 16.915], [9.443, 4.662, 18.808], [7.148, 4.4, 24.178], [3.187, 6.144, 24.566], [1.818, 9.751, 20.844], [0.43, 4.398, 22.806], [9.814, 2.65, 23.085], [2.738, 8.045, 20.577], [3.151, 0.898, 22.607], [5.677, 4.398, 22.796], [3.188, 2.64, 24.571], [7.088, 3.249, 16.786], [9.815, 6.15, 23.081], [3.996, 4.56, 18.671], [0.745, 2.647, 24.622], [6.396, 10.337, 14.951], [4.392, 2.745, 20.886], [1.111, 8.582, 16.266], [5.92, 6.431, 17.206], [2.475, 7.643, 17.228], [3.36, 0.591, 17.144], [1.913, 0.48, 18.446], [10.687, 6.281, 19.078], [5.678, 7.896, 22.787], [4.559, 6.146, 23.092], [3.154, 7.886, 22.606], [8.435, 2.653, 24.55], [8.368, 8.116, 20.498], [8.755, 5.467, 15.395], [7.283, 2.447, 20.122], [1.896, 7.895, 24.192], [1.895, 4.394, 24.198], [8.404, 4.399, 22.593], [1.892, 2.657, 20.286], [4.525, 3.868, 12.77], [8.404, 0.904, 22.593], [7.145, 0.9, 24.176], [1.41, 8.043, 18.936], [5.623, 9.443, 19.346], [8.436, 9.65, 24.543], [2.955, 4.268, 20.534], [9.652, 2.652, 20.99], [8.594, 0.951, 20.414], [3.152, 4.387, 22.614], [0.746, 9.647, 24.619], [4.561, 9.646, 23.084], [9.726, 8.103, 14.037], [1.897, 0.896, 24.194], [4.309, 9.49, 20.97], [0.432, 7.9, 22.798], [5.285, 6.184, 19.146], [5.997, 9.649, 24.606], [8.436, 6.153, 24.545], [9.284, 7.76, 18.714], [8.406, 7.897, 22.59], [6.543, 7.606, 19.818], [6.748, 4.822, 19.419], [5.675, 0.9, 22.791], [8.423, 4.163, 20.475], [2.836, 0.89, 20.422], [4.452, 0.69, 19.029], [10.514, 9.756, 18.011], [1.825, 3.665, 15.541], [3.992, 7.853, 18.867], [8.623, 8.872, 12.431], [7.339, 3.881, 14.504], [2.175, 0.924, 15.53], [10.687, 6.342, 14.98], [8.649, 2.075, 14.663], [3.827, 4.304, 16.21], [5.235, 4.601, 14.607], [5.736, 8.449, 15.868], [8.952, 0.719, 18.503], [0.987, 6.088, 17.252], [7.849, 5.197, 17.342], [9.336, 6.21, 20.906], [3.795, 9.198, 16.605], [5.529, 2.768, 18.862], [1.602, 6.571, 11.655], [9.744, 10.356, 16.031], [5.226, 0.753, 13.351], [6.13, 2.698, 13.144], [7.152, 9.96, 20.448], [3.382, 2.503, 13.832], [7.871, 0.849, 16.432], [9.555, 0.285, 12.876], [3.234, 10.374, 12.759], [0.715, 9.8, 14.472], [3.133, 5.584, 13.116], [3.12, 6.445, 15.681]]}, "notes_on_the_results": {"known_limit": "Where our DFT code holds a lanthanide's 4f shell in the core, it uses pslibrary's PAW files with an added f projector. That projector was set by agreement with VASP, so a repeat in VASP isn't wholly independent. "}, "run_times": ["melt and quench of 2 cells with the learned potential PET-MAD, 64 runs (174 atoms): 2,714 to 5,619 s each on 4 vCPUs (AMD EPYC, Intel Xeon).", "r²SCAN relaxation in our DFT code, 128 runs (174 atoms): 144 to 793 s each on 16 vCPUs (AMD EPYC, Intel Xeon).", "HSE06 single point in our DFT code, 4 runs (174 atoms): 538 to 1,112 s each on 16 vCPUs (AMD EPYC, Intel Xeon)."]}